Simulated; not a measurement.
{"formula": "La5Ge5Si2", "space_group": "C2/m", "property": "electric field gradients and quadrupole couplings", "method": {"name": "r²SCAN", "program": "dft", "known_error": "In our tests on 74 crystals, 83 quadrupole couplings of various elements lay typically 10% from the measured ones, and within 25% four times in five, though small ones can be far off."}, "notes": ["The gradients are for atoms at rest. Vzz is the tensor's principal value of largest size. A coupling is the size of eQVzz/h, for the isotope's tabulated quadrupole moment Q (Stone, IAEA, INDC(NDS)-0833, 2021). A site's number counts its element's sites in the structure's order."], "caution": "Some of these results are doubtful; see the notes after them.", "values": {"sites": {"La1": {"Vzz_1e21_V_per_m2": 1.9, "asymmetry": 0.83, "Vzz_axis": "at 63° to its shortest bond (to Ge)", "isotope": "139La", "quadrupole_coupling_size_MHz": 9.46, "highest_NQR_line_MHz": 1.88}, "La2": {"Vzz_1e21_V_per_m2": 9.77, "asymmetry": 0.23, "Vzz_axis": "towards a neighbouring La", "isotope": "139La", "quadrupole_coupling_size_MHz": 48.7, "highest_NQR_line_MHz": 10.4}, "La3": {"Vzz_1e21_V_per_m2": 11.7, "asymmetry": 0.07, "Vzz_axis": "towards a neighbouring Ge", "isotope": "139La", "quadrupole_coupling_size_MHz": 58.4, "highest_NQR_line_MHz": 12.5}, "Ge1": {"Vzz_1e21_V_per_m2": 19.2, "asymmetry": 0.24, "isotope": "73Ge", "quadrupole_coupling_size_MHz": 90.9, "highest_NQR_line_MHz": 15.1}, "Ge2": {"Vzz_1e21_V_per_m2": -10.4, "asymmetry": 0.35, "isotope": "73Ge", "quadrupole_coupling_size_MHz": 49.4, "highest_NQR_line_MHz": 8.15}, "Ge3": {"Vzz_1e21_V_per_m2": 7.02, "asymmetry": 0.51, "isotope": "73Ge", "quadrupole_coupling_size_MHz": 33.3, "highest_NQR_line_MHz": 5.43}, "Si": {"Vzz_1e21_V_per_m2": -3.74, "asymmetry": 0.36}}}, "structure": {"cell": {"a": 15.334, "b": 4.213, "c": 11.579, "beta": 126.53}, "sites": [["La", "2a", 0, 0, 0], ["La", "4i", 0.3138, 0, 0.4211], ["La", "4i", 0.3734, 0, 0.1788], ["Ge", "2c", 0, 0, 0.5], ["Ge", "4i", 0.059, 0, 0.3139], ["Ge", "4i", 0.3018, 0, 0.8657], ["Si", "4i", 0.3776, 0, 0.732]], "relaxed_in": "r²SCAN", "starting_structure": "a calculated one from the Alexandria database"}, "ground_state": {"method": "r²SCAN", "program": "dft", "energy_above_hull_meV_per_atom": 39, "magnetic_order": "none"}, "notes_on_the_results": {"notes": ["At Ge1, Ge2, Ge3 and Si, a coarser mesh of k-points may change the gradient by up to a quarter, or by 0.04 × 10²¹ V/m² where it is small.", "Where the asymmetry is near 1, Vzz's sign and axis say little."]}, "run_times": {"this_property": ["r²SCAN single point with electric field gradients, 2 runs (12 atoms): 15 s (300 k-points) and 27 s (675 k-points) on 16 vCPUs (AMD EPYC)."]}}